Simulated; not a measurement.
{"formula": "Ba2FeS3", "space_group": "Pnma", "property": "effective masses", "method": {"name": "r²SCAN+rVV10 without spin–orbit coupling or phonons, as the bare bands' conductivity masses, averaged over each edge's carriers at 300 K", "program": "The DFT code and BoltzTraP2 26.3.1"}, "notes": ["A carrier's mass is the harmonic mean over directions.", "The distance to the next band is the least at one k-point, among the states within 0.1 eV of the edge.", "The masses are averaged over magnetic domains.", "The moments are held in their order, which a real crystal may have lost at 300 K. Another order, even of nearly the same energy, can halve or double a heavy mass.", "The remaining notes are on the crystal's structure and ground state.", "r²SCAN's large moments can open a gap in a chalcogenide or pnictide of Fe, Co or Ni that is really a metal, as FeSe is, though a real gap may also be over twice as wide.", "r²SCAN+rVV10 can choose the wrong magnetic order, or give one to a crystal that really has none.", "r²SCAN puts the magnetic metals Cr, Fe and Co too low in energy beside many of their compounds, so this crystal's energy above the hull may be too high."], "caution": "Some of these results are doubtful; see the notes after them.", "structure": {"cell": {"a": 12.132, "b": 4.218, "c": 12.316}, "sites": [["Ba", "4c", 0.0109, 0.25, 0.1735], ["Ba", "4c", 0.1737, 0.25, 0.5232], ["Fe", "4c", 0.2562, 0.25, 0.8032], ["S", "4c", 0.1357, 0.25, 0.9474], ["S", "4c", 0.2723, 0.25, 0.2171], ["S", "4c", 0.4394, 0.25, 0.8598]], "relaxed_in": "r²SCAN+rVV10", "starting_structure": "a calculated one from the Open Quantum Materials Database"}, "values": {"electron_mass_mₑ": 15, "electron_masses_by_direction_mₑ": {"along b": 7.7, "along a": 26, "along c": 29}, "electron_density_of_states_mass_mₑ": 15, "effective_density_of_conduction_states_at_300_K_per_cm3": 1.5e+21, "distance_to_the_next_conduction_band_of_its_spin_eV": 0.0, "hole_mass_mₑ": 9.9, "hole_masses_by_direction_mₑ": {"along c": 7.0, "along a": 11, "along b": 15}, "hole_density_of_states_mass_mₑ": 6.5, "effective_density_of_valence_states_at_300_K_per_cm3": 4.1e+20, "distance_to_the_next_valence_band_of_its_spin_eV": 0.0}, "ground_state": {"method": "r²SCAN+rVV10", "program": "dft", "energy_above_hull_meV_per_atom": 10, "magnetic_order": "antiferromagnetic"}, "notes_on_the_results": {"notes": ["HSE06 puts a band edge in another valley, so the masses may differ from these.", "The gap of these bands, 0.78 eV, is well under HSE06's, 2.46, but HSE06 can overstate the gaps of such compounds, so either may be the nearer.", "The magnetic cell is twice as large as the crystal's primitive cell. That folds the bands, so the next band can be the same one, brought from another wavevector."], "on_the_method": {"known_error": "We have no test on magnets or on bands as narrow as its electrons' and holes', whose masses depend strongly on the functional, and whose real carriers often hop as small polarons."}}, "run_times": {"this_property": ["r²SCAN+rVV10 single point with band energies, 8 runs (48 atoms, 45 k-points, spin-polarised): from 45 s (bands at 1 k-point) to 5.7 min (bands at 160 k-points) on 16 vCPUs (AMD EPYC), summing to 31 min.", "BoltzTraP2, band interpolation and Boltzmann transport (48 atoms, 30 bands, 291 irreducible k-points): 8 s on 4 vCPUs (AMD EPYC).", "Together these used 8.3 vCPU-hours."]}}